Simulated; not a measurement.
{"formula": "Sc4BiAsTe2", "space_group": "P2/m", "property": "Bader charges", "method": {"name": "r²SCAN, with Bader's analysis of the density", "program": "our DFT code", "known_error": "In our tests on over 100 crystals, our DFT code's and VASP's mean charges of an element differed by 0.01 e in the median, and by about 0.3 e at most, in perchlorates, where our DFT code's match a calculation with all the electrons."}, "notes": ["Sites are numbered by element in the order of the structure's list, and are given only where an element's atoms differ by 0.05 e or more.", "A Bader charge is not an oxidation state: in a salt it's usually smaller, and in an alloy it also counts how the atoms share the space.", "Our own script averages the atoms' charges, and gives any maximum of the density on a bond between two like atoms of a non-metal or metalloid to those atoms.", "Electrons between the atoms, as in an electride, count as an atom's unless the density has a maximum there.", "The values leave out spin–orbit coupling."], "structure": {"cell": {"a": 7.144, "b": 4.09, "c": 7.161, "beta": 109.22}, "sites": [["Sc", "2m", 0.2215, 0, 0.7225], ["Sc", "2n", 0.2324, 0.5, 0.2652], ["Bi", "1a", 0, 0, 0], ["As", "1f", 0, 0.5, 0.5], ["Te", "1e", 0.5, 0.5, 0], ["Te", "1g", 0.5, 0, 0.5]], "relaxed_in": "r²SCAN", "starting_structure": "a calculated one from the Alexandria database"}, "values": {"mean_charges_e": {"Sc": 1.58, "Bi": -1.59, "As": -1.94, "Te": -1.39}, "charges_of_unlike_sites_e": {"Te1": -1.34, "Te2": -1.43}, "mean_basin_volumes_Å3": {"Sc": 12.3, "Bi": 38.6, "As": 32.8, "Te": 38.5}}, "ground_state": {"method": "r²SCAN", "program": "our DFT code", "energy_above_hull_meV_per_atom": 61, "magnetic_order": "none"}, "run_times": {"this_property": ["Our DFT code, r²SCAN single point with Bader charges (8 atoms, 420 k-points): 14 s on 16 vCPUs (AMD EPYC)."]}}